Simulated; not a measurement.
{"formula": "C6H2Br2Cl3NO", "space_group": "P2_1/c", "property": "electric field gradients and quadrupole couplings", "method": {"name": "r²SCAN+rVV10", "program": "dft", "known_error": "In our tests on 74 crystals, 83 quadrupole couplings of various elements lay typically 10% from the measured ones, and within 25% four times in five, though small ones can be far off."}, "notes": ["The gradients are for atoms at rest. Vzz is the tensor's principal value of largest size. A coupling is the size of eQVzz/h, for the isotope's tabulated quadrupole moment Q (Stone, IAEA, INDC(NDS)-0833, 2021). A site's number counts its element's sites in the structure's order.", "Our tests had no ²H, and no ¹⁴N in a molecule. Where water or a CH₃, NH₃ or NH₄ group turns, a measured coupling is an average, and can be far smaller.", "The remaining notes are on the crystal's structure and ground state.", "In a crystal of molecules, the gap in r²SCAN+rVV10 was typically 35 to 45% narrower than by G₀W₀ in our tests."], "structure": {"cell": {"a": 9.908, "b": 16.267, "c": 6.47, "beta": 102.96}, "sites": [["C", "4e", 0.0969, 0.0749, 0.2388], ["C", "4e", 0.1012, 0.1422, 0.0682], ["C", "4e", 0.2036, 0.0138, 0.2795], ["C", "4e", 0.3139, 0.592, 0.9586], ["C", "4e", 0.3213, -0.0008, 0.1996], ["C", "4e", 0.3899, 0.5673, 0.8119], ["H", "4e", 0.1257, 0.5491, 0.0186], ["H", "4e", 0.3543, 0.0332, 0.077], ["O", "4e", 0.005, 0.0785, 0.3369], ["N", "4e", 0.2028, 0.5429, 0.9381], ["Br", "4e", 0.3519, 0.6758, 0.1567], ["Br", "4e", 0.4449, 0.1143, 0.7225], ["Cl", "4e", 0.0499, 0.7024, 0.4753], ["Cl", "4e", 0.1143, 0.0973, 0.8221], ["Cl", "4e", 0.2503, 0.204, 0.1686]], "relaxed_in": "r²SCAN+rVV10", "starting_structure": "a measured one from the Crystallography Open Database"}, "values": {"sites": {"C1": {"Vzz_1e21_V_per_m2": 3.46, "asymmetry": 0.35}, "C2": {"Vzz_1e21_V_per_m2": -2.81, "asymmetry": 0.17}, "C3": {"Vzz_1e21_V_per_m2": 2.11, "asymmetry": 0.44}, "C4": {"Vzz_1e21_V_per_m2": 2.11, "asymmetry": 0.39}, "C5": {"Vzz_1e21_V_per_m2": 2.11, "asymmetry": 0.43}, "C6": {"Vzz_1e21_V_per_m2": 2.62, "asymmetry": 0.42}, "H1": {"Vzz_1e21_V_per_m2": 3.05, "asymmetry": 0.15, "isotope": "2H", "quadrupole_coupling_size_MHz": 0.211, "highest_NQR_line_MHz": 0.166}, "H2": {"Vzz_1e21_V_per_m2": 2.93, "asymmetry": 0.07, "isotope": "2H", "quadrupole_coupling_size_MHz": 0.203, "highest_NQR_line_MHz": 0.155}, "O": {"Vzz_1e21_V_per_m2": -16.1, "asymmetry": 0.01, "isotope": "17O", "quadrupole_coupling_size_MHz": 9.99, "highest_NQR_line_MHz": 3.0}, "N": {"Vzz_1e21_V_per_m2": -5.02, "asymmetry": 0.51, "isotope": "14N", "quadrupole_coupling_size_MHz": 2.48, "highest_NQR_line_MHz": 2.18}, "Br1": {"Vzz_1e21_V_per_m2": 81.1, "asymmetry": 0.13, "isotope": "79Br", "quadrupole_coupling_size_MHz": 605, "highest_NQR_line_MHz": 303}, "Br2": {"Vzz_1e21_V_per_m2": 79.2, "asymmetry": 0.05, "isotope": "79Br", "quadrupole_coupling_size_MHz": 591, "highest_NQR_line_MHz": 296}, "Cl1": {"Vzz_1e21_V_per_m2": 40.5, "asymmetry": 0.07, "Vzz_axis": "towards a neighbouring C", "isotope": "35Cl", "quadrupole_coupling_size_MHz": 80.1, "highest_NQR_line_MHz": 40.1}, "Cl2": {"Vzz_1e21_V_per_m2": 39.1, "asymmetry": 0.05, "Vzz_axis": "towards a neighbouring C", "isotope": "35Cl", "quadrupole_coupling_size_MHz": 77.3, "highest_NQR_line_MHz": 38.7}, "Cl3": {"Vzz_1e21_V_per_m2": 39.3, "asymmetry": 0.03, "Vzz_axis": "towards a neighbouring C", "isotope": "35Cl", "quadrupole_coupling_size_MHz": 77.6, "highest_NQR_line_MHz": 38.8}}}, "ground_state": {"method": "r²SCAN+rVV10", "program": "dft", "energy_above_hull_meV_per_atom": 228, "magnetic_order": "none"}, "notes_on_the_results": {"notes": ["By Löwdin's projections, Cl1's p orbital along the axis of Vzz holds 1.21 electrons, and the two across it 1.94 each on average; Cl2's p orbital along the axis of Vzz holds 1.23 electrons, and the two across it 1.94 each on average; Cl3's p orbital along the axis of Vzz holds 1.23 electrons, and the two across it 1.94 each on average. These counts move charge from anions to cations, so they compare only between sites with like neighbours, and to about 0.03 electron. In our tests such counts followed large changes of a gradient, but not always those of about 10%."]}, "run_times": {"this_property": ["r²SCAN+rVV10 single point with electric field gradients (60 atoms, 48 k-points): 63 s on 16 vCPUs (Intel Xeon).", "r²SCAN+rVV10 single point (60 atoms, 48 k-points): 95 s on 16 vCPUs (Intel Xeon).", "Together these used 42 vCPU-minutes."]}}